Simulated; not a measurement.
{"material": "amorphous Si₉₃Y₇ oxide", "family": "silicate glasses and oxynitrides", "design": {"base": "Si", "second": "Y", "second_percent": 7, "third": null, "third_percent": 0, "fourth": null, "fourth_percent": 0, "nitrogen": 0}, "nominal_atomic_percent": {"O": 66.27, "Si": 31.37, "Y": 2.36}, "method": "One cell of this glass, which learned potentials quenched from the melt and DFT then relaxed. One cell's values scatter about the glass's. Springs kept the hot anions from pairing. So fast a quench leaves more disorder than a real glass has, and the composition may really crystallise or unmix. VASP then calculated the cells in r²SCAN+rVV10 at one k-point, without spin. A cell counts as relaxed if no force is over 0.15 eV/Å. A learned potential proposes how the ions follow a strain or a field, and directions in which it slides are pinned. That can leave one cell's modulus a fifth too high. The moduli are Voigt's averages, an upper bound. Neighbours are counted within 1.32 times the cation's usual distance to its three nearest anions, and their means are over the cations. The mean bond length averages each kind of bond's median. The formation energy is from the elements' crystals and molecules, whose runs had their own cutoff and k-meshes, with no correction. The electrons' responses are plain r²SCAN's. The spectrum is of independent electrons on a finer mesh, with the empty bands raised by HSE06's shift. Tauc's line is fitted where α is 30,000 to 200,000 per cm, and no gap is given where it ends well below the cells' lowest transitions. The index is at 633 nm, from ε∞ in a finite field, with that spectrum's dispersion.", "check_against_measurements": {"summary": "Against measurements on dense films and bulk glasses of oxides and oxynitrides, this method's mean error, and its root-mean-square error in a change, were: density 1% low and 5% (45 cases); Young's modulus 18% low and 21% (29 cases); index 1% high and 3% (34 cases); dielectric constant κ 3% low and 37% (76 cases); Tauc gap 13% low and 23% (31 cases, and 1 with no value). Over amorphous materials of all sorts, they were 1% high and 2% for 50 bond lengths, and 1% high and 13% for 53 coordination numbers. No formation energy or thermal conductivity was compared.", "properties": {"density": {"bar": "met", "least_change_taken_as_resolved": "12%"}, "Young's modulus": {"bar": "missed, with an error in a change of 21% (23% among films), against a bar of 11% and 64% for predicting no change", "least_change_taken_as_resolved": "26%"}, "refractive index": {"bar": "missed, with an error in a change of 4.1% among films, against a bar of 3.5% and 19% for predicting no change", "least_change_taken_as_resolved": "7%"}, "dielectric constant κ": {"bar": "missed, with an error in a change of 37% (45% among films), against a bar of 15% and 90% for predicting no change", "least_change_taken_as_resolved": "57%"}, "Tauc gap": {"bar": "missed, with an error in a change of 23%, against a bar of 9% and 39% for predicting no change", "least_change_taken_as_resolved": "26%"}, "mean bond length": {"bar": "missed, with an error in a change of 2.7% among films, against a bar of 2% and 22% for predicting no change", "least_change_taken_as_resolved": "4%"}, "mean coordination number": {"bar": "missed, with an error in a change of 13% (15% among films), against a bar of 10% and 69% for predicting no change", "least_change_taken_as_resolved": "17%"}}}, "atoms_in_the_cell": {"O": 65, "Si": 31, "Y": 2}, "density_g_per_cm3": 2.452, "youngs_modulus_gpa": 71.249, "mean_coordination": 4.061, "mean_bond_length_angstrom": 1.651, "formation_energy_ev_per_atom": -3.013, "static_dielectric_constant": 4.58, "refractive_index": 1.508, "tauc_gap_ev": 6.719, "bulk_modulus_gpa": 40.931, "shear_modulus_gpa": 29.445, "electronic_dielectric_constant": 2.249, "hse06_gap_between_levels_at_gamma_ev": 6.128, "failures": [], "structure_from_the_learned_potential": {"cubic_cell_side_angstrom": 11.22, "positions_angstrom": {"O": [[0.936, 11.121, 3.382], [2.046, 2.648, 0.747], [9.193, 5.962, 3.106], [5.229, 8.666, 2.675], [3.588, 10.026, 6.815], [10.886, 1.951, 8.652], [5.384, 10.97, 5.091], [6.556, 6.263, 6.068], [0.924, 7.955, 0.38], [5.239, 1.072, 7.271], [6.555, 0.869, 2.363], [0.085, 6.276, 7.494], [4.038, 4.275, 1.462], [6.636, 0.806, 9.436], [9.772, 2.06, 5.6], [8.604, 4.923, 0.767], [3.599, 6.857, 0.933], [9.12, 0.504, 2.175], [7.209, 1.545, 5.53], [1.81, 8.181, 7.389], [7.793, 9.415, 2.099], [7.214, 8.81, 6.678], [8.324, 2.638, 3.419], [4.218, 10.992, 2.167], [10.051, 7.066, 5.36], [6.616, 4.268, 7.788], [2.404, 3.794, 4.933], [5.924, 10.628, 0.189], [9.001, 10.693, 7.479], [4.922, 2.833, 9.139], [5.002, 8.291, 5.464], [4.672, 1.81, 0.746], [4.775, 5.534, 9.204], [0.141, 3.912, 10.441], [9.612, 7.321, 0.884], [7.338, 9.474, 9.168], [1.745, 10.531, 8.605], [3.204, 9.829, 4.233], [9.44, 8.16, 7.8], [7.132, 6.932, 1.777], [0.333, 5.255, 4.009], [10.471, 1.664, 0.089], [3.996, 0.347, 9.458], [8.786, 5.703, 7.321], [2.894, 5.784, 3.278], [7.758, 2.476, 0.837], [1.97, 6.421, 5.549], [8.946, 3.287, 9.866], [2.604, 5.604, 7.833], [2.505, 1.128, 5.165], [2.708, 4.311, 10.107], [11.163, 7.679, 2.958], [7.92, 4.061, 5.509], [3.22, 2.259, 2.946], [1.579, 5.156, 1.115], [4.747, 2.403, 5.076], [2.658, 8.919, 1.723], [3.243, 9.225, 10.475], [6.627, 4.286, 10.471], [2.523, 6.967, 9.991], [1.862, 0.096, 11.1], [1.15, 10.391, 6.019], [10.422, 9.722, 1.353], [8.461, 10.714, 11.083], [7.242, 7.99, 4.185]], "Si": [[10.43, 2.614, 10.026], [4.412, 9.766, 5.477], [8.889, 10.326, 1.365], [3.061, 5.57, 1.691], [6.808, 8.253, 2.657], [3.839, 9.491, 2.558], [2.731, 10.67, 9.966], [10.932, 8.119, 1.394], [7.961, 1.678, 2.204], [8.001, 3.74, 11.079], [1.61, 6.609, 7.105], [5.391, 0.462, 1.312], [8.618, 6.26, 1.616], [1.9, 5.269, 4.437], [8.275, 9.322, 7.805], [8.379, 2.579, 5.049], [7.083, 10.685, 10.228], [5.67, 1.234, 5.747], [3.225, 2.457, 4.541], [7.462, 5.056, 6.676], [5.175, 1.27, 8.863], [2.589, 7.978, 0.151], [1.855, 10.966, 4.615], [2.066, 9.729, 7.265], [3.167, 5.668, 9.348], [3.548, 2.738, 1.439], [1.537, 4.025, 11.164], [5.731, 4.236, 9.143], [6.551, 7.801, 5.628], [10.497, 6.499, 3.893], [9.881, 6.827, 6.984]], "Y": [[10.589, 0.744, 7.019], [0.52, 0.608, 1.324]]}}, "structure_relaxed_by_dft": {"cubic_cell_side_angstrom": 11.225, "positions_angstrom": {"O": [[0.943, 11.111, 3.376], [2.05, 2.657, 0.744], [9.197, 5.967, 3.112], [5.241, 8.686, 2.671], [3.595, 10.027, 6.815], [10.881, 1.944, 8.669], [5.388, 10.972, 5.086], [6.562, 6.265, 6.056], [0.925, 7.966, 0.382], [5.249, 1.068, 7.271], [6.545, 0.859, 2.376], [0.091, 6.272, 7.493], [4.043, 4.282, 1.45], [6.642, 0.812, 9.446], [9.782, 2.071, 5.6], [8.6, 4.914, 0.779], [3.609, 6.865, 0.926], [9.115, 0.507, 2.191], [7.222, 1.532, 5.536], [1.806, 8.187, 7.387], [7.808, 9.418, 2.091], [7.214, 8.808, 6.684], [8.302, 2.646, 3.429], [4.205, 10.998, 2.165], [10.06, 7.073, 5.364], [6.614, 4.293, 7.809], [2.415, 3.797, 4.92], [5.923, 10.629, 0.189], [8.997, 10.698, 7.478], [4.916, 2.834, 9.137], [5.003, 8.291, 5.456], [4.675, 1.809, 0.738], [4.771, 5.536, 9.236], [0.129, 3.906, 10.455], [9.619, 7.314, 0.891], [7.34, 9.476, 9.175], [1.756, 10.529, 8.612], [3.207, 9.833, 4.232], [9.446, 8.163, 7.804], [7.133, 6.935, 1.779], [0.336, 5.261, 4.008], [10.476, 1.657, 0.105], [4.005, 0.344, 9.453], [8.789, 5.71, 7.321], [2.9, 5.793, 3.273], [7.745, 2.468, 0.849], [1.979, 6.427, 5.546], [8.938, 3.278, 9.888], [2.616, 5.615, 7.831], [2.513, 1.125, 5.153], [2.69, 4.318, 10.099], [11.167, 7.69, 2.962], [7.91, 4.054, 5.526], [3.234, 2.257, 2.939], [1.581, 5.163, 1.112], [4.76, 2.4, 5.074], [2.657, 8.915, 1.73], [3.253, 9.232, 10.486], [6.615, 4.274, 10.491], [2.519, 6.975, 9.997], [1.884, 0.109, 11.103], [1.16, 10.391, 6.017], [10.43, 9.728, 1.351], [8.464, 10.727, 11.088], [7.251, 8.011, 4.184]], "Si": [[10.423, 2.608, 10.045], [4.416, 9.766, 5.474], [8.902, 10.34, 1.364], [3.067, 5.579, 1.685], [6.818, 8.265, 2.654], [3.841, 9.494, 2.558], [2.744, 10.675, 9.966], [10.934, 8.128, 1.394], [7.951, 1.674, 2.218], [7.99, 3.733, 11.099], [1.615, 6.613, 7.101], [5.387, 0.459, 1.313], [8.617, 6.258, 1.622], [1.907, 5.276, 4.432], [8.275, 9.321, 7.81], [8.377, 2.58, 5.057], [7.085, 10.689, 10.234], [5.68, 1.228, 5.746], [3.238, 2.458, 4.536], [7.46, 5.063, 6.684], [5.181, 1.271, 8.861], [2.589, 7.987, 0.154], [1.861, 10.965, 4.611], [2.072, 9.732, 7.265], [3.163, 5.677, 9.351], [3.555, 2.742, 1.432], [1.53, 4.029, 11.167], [5.725, 4.239, 9.159], [6.556, 7.807, 5.623], [10.503, 6.507, 3.897], [9.891, 6.831, 6.989]], "Y": [[10.577, 0.754, 7.028], [0.556, 0.621, 1.329]]}}, "run_times": ["melt and quench on the learned potential PET-MAD-S 1.6 (with VASP's single points, to correct its pressure), 6 runs (98 to 101 atoms): 4,891 to 8,912 s each on 4 vCPUs (AMD EPYC).", "r²SCAN+rVV10 relaxation in VASP, 6 runs (98 to 101 atoms): 317 to 838 s each on 16 vCPUs (AMD EPYC, Intel Xeon).", "r²SCAN response to a field in VASP, 4 runs (98 to 101 atoms): 1,255 to 2,283 s each on 16 vCPUs (AMD EPYC).", "r²SCAN response to a field in VASP (again, by damped steps, as the Born charges had missed their sum rule), 4 runs (98 to 101 atoms): 1,708 to 3,358 s each on 16 vCPUs (AMD EPYC).", "r²SCAN+rVV10 force constants in VASP, 4 runs (98 to 101 atoms): 608 to 1,329 s each on 16 vCPUs (AMD EPYC).", "r²SCAN+rVV10 elastic constants in VASP, 6 runs (98 to 101 atoms): 637 to 2,090 s each on 16 vCPUs (AMD EPYC, Intel Xeon).", "HSE06 levels in VASP, 4 runs (98 to 101 atoms): 142 to 185 s each on 16 vCPUs (AMD EPYC, Intel Xeon).", "r²SCAN optical spectrum in VASP, 4 runs (98 to 101 atoms): 432 to 816 s each on 16 vCPUs (AMD EPYC)."]}